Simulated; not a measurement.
{"formula": "W2IrPt", "space_group": "Pmm2", "property": "Mössbauer parameters", "of": {"nucleus": "193Ir"}, "method": {"name": "r²SCAN", "program": "dft", "known_error": "These runs use's own PAW data, which differ from the ground state's."}, "notes": ["Spin–orbit coupling is left out, which can move the gradients at and beside W, Ir and Pt. In our tests it moved some heavy elements' by next to nothing, and Bi's in Bi₂Se₃ by over half."], "values": {"sites": {"Ir": {"isomer_shift_mm_per_s": 0.76, "quadrupole_splitting_mm_per_s": -0.51, "Vzz_1e21_V_per_m2": -3.29, "asymmetry": 0.03, "Vzz_axis": "along b"}}}, "structure": {"cell": {"a": 2.755, "b": 4.464, "c": 4.89}, "sites": [["W", "1a", 0, 0, 0], ["W", "1b", 0, 0.5, 0.3366], ["Ir", "1c", 0.5, 0, 0.497], ["Pt", "1d", 0.5, 0.5, 0.8382]], "relaxed_in": "r²SCAN", "starting_structure": "a calculated one from the Alexandria database"}, "ground_state": {"method": "r²SCAN", "program": "dft", "energy_above_hull_meV_per_atom": 0, "magnetic_order": "none"}, "notes_on_the_results": {"notes": ["The parameters are for atoms at rest. Velocities are for the γ ray of 73 keV. The splitting has the sign of eQVzz, for the ground level's tabulated quadrupole moment Q of +751 mb (Stone, IAEA, INDC(NDS)-0833, 2021).", "By Löwdin's projections in the DFT code, Ir's d orbitals hold 7.87 electrons, and dxy + dx²−y² − (dxz + dyz)/2 − dz² is +0.01, with z along the axis of Vzz. These counts move charge from anions to cations, so they compare only between sites with like neighbours, and to about 0.03 electron. A positive imbalance makes Vzz more positive, but uneven p orbitals, which aren't counted, often outweigh it.", "The isomer shift is against Ir metal, from the density at the nucleus by a straight line that is fitted to the measured shifts of 7 sites. So few sites make the known error itself unsure, and five of them are complex ions, which we calculated in salts of our own choice."]}, "run_times": {"this_property": ["r²SCAN single point with electric field gradients (4 atoms, 16,704 k-points): 76 s on 16 vCPUs (Intel Xeon).", "r²SCAN single point with electric field gradients on a coarser k-mesh as a check (4 atoms, 6,240 k-points): 2.4 min on 4 vCPUs (Intel Xeon).", "r²SCAN single point (4 atoms, 3,520 k-points): 45 s on 4 vCPUs (AMD EPYC).", "Together these used 33 vCPU-minutes."]}}